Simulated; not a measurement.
{"formula": "Ta2CoIrSn2", "space_group": "Pm", "property": "electric field gradients and quadrupole couplings", "method": {"name": "r²SCAN", "program": "dft", "known_error": "These runs use's own PAW data, which differ from the ground state's."}, "notes": ["The gradients are for atoms at rest. Vzz is the tensor's principal value of largest size. A coupling is the size of eQVzz/h, for the isotope's tabulated quadrupole moment Q (Stone, IAEA, INDC(NDS)-0833, 2021). A site's number counts its element's sites in the structure's order.", "Spin–orbit coupling is left out, which can move the gradients at and beside Ta, Ir and Sn. In our tests it moved some heavy elements' by next to nothing, and Bi's in Bi₂Se₃ by over half.", "The remaining notes are on the crystal's structure and ground state.", "r²SCAN puts the magnetic metals Cr, Fe and Co too low in energy beside many of their compounds, so one that has been made can seem unstable, most of all where that element is among its competing phases.", "In an intermetallic compound, boride, carbide or silicide of a transition metal, the gap in r²SCAN can be too wide as well as too narrow.", "With spin–orbit coupling a gap in r²SCAN is usually too narrow, so it needn't be nearer the real one than the gap without."], "caution": "Some of these results are doubtful; see the notes after them.", "values": {"sites": {"Ta1": {"Vzz_1e21_V_per_m2": 4.78, "asymmetry": 0.52, "isotope": "181Ta", "quadrupole_coupling_size_MHz": 366, "highest_NQR_line_MHz": 76.2}, "Ta2": {"Vzz_1e21_V_per_m2": 4.59, "asymmetry": 0.08, "isotope": "181Ta", "quadrupole_coupling_size_MHz": 352, "highest_NQR_line_MHz": 75.4}, "Ta3": {"Vzz_1e21_V_per_m2": -4.37, "asymmetry": 0.31, "isotope": "181Ta", "quadrupole_coupling_size_MHz": 335, "highest_NQR_line_MHz": 71.0}, "Ta4": {"Vzz_1e21_V_per_m2": -3.99, "asymmetry": 0.65, "isotope": "181Ta", "quadrupole_coupling_size_MHz": 306, "highest_NQR_line_MHz": 62.6}, "Ta5": {"Vzz_1e21_V_per_m2": -4.44, "asymmetry": 0.18, "isotope": "181Ta", "quadrupole_coupling_size_MHz": 340, "highest_NQR_line_MHz": 72.7}, "Ta6": {"Vzz_1e21_V_per_m2": -4.57, "asymmetry": 0.84, "isotope": "181Ta", "quadrupole_coupling_size_MHz": 351, "highest_NQR_line_MHz": 69.5}, "Ta7": {"Vzz_1e21_V_per_m2": 0.84, "asymmetry": 0.55, "isotope": "181Ta", "quadrupole_coupling_size_MHz": 64.6, "highest_NQR_line_MHz": 13.4}, "Ta8": {"Vzz_1e21_V_per_m2": -3.63, "asymmetry": 0.21, "isotope": "181Ta", "quadrupole_coupling_size_MHz": 279, "highest_NQR_line_MHz": 59.4}, "Co1": {"Vzz_1e21_V_per_m2": -0.29, "asymmetry": 0.65, "isotope": "59Co", "quadrupole_coupling_size_MHz": 2.96, "highest_NQR_line_MHz": 0.607}, "Co2": {"Vzz_1e21_V_per_m2": -0.24, "asymmetry": 0.49, "isotope": "59Co", "quadrupole_coupling_size_MHz": 2.39, "highest_NQR_line_MHz": 0.5}, "Co3": {"Vzz_1e21_V_per_m2": -1.33, "asymmetry": 0.14, "isotope": "59Co", "quadrupole_coupling_size_MHz": 13.5, "highest_NQR_line_MHz": 2.88}, "Co4": {"Vzz_1e21_V_per_m2": -1.05, "asymmetry": 0.07, "isotope": "59Co", "quadrupole_coupling_size_MHz": 10.7, "highest_NQR_line_MHz": 2.28}, "Ir1": {"Vzz_1e21_V_per_m2": 1.87, "asymmetry": 0.47, "Vzz_axis": "along its bonds to Sn and Ta", "isotope": "191Ir", "quadrupole_coupling_size_MHz": 36.8, "highest_NQR_line_MHz": 19.1}, "Ir2": {"Vzz_1e21_V_per_m2": 2.83, "asymmetry": 0.16, "Vzz_axis": "along its bonds to Sn and Ta", "isotope": "191Ir", "quadrupole_coupling_size_MHz": 55.9, "highest_NQR_line_MHz": 28.1}, "Ir3": {"Vzz_1e21_V_per_m2": -0.94, "asymmetry": 0.42, "Vzz_axis": "at 35° to its shortest bond (to Ta)", "isotope": "191Ir", "quadrupole_coupling_size_MHz": 18.5, "highest_NQR_line_MHz": 9.53}, "Ir4": {"Vzz_1e21_V_per_m2": 1.09, "asymmetry": 0.49, "Vzz_axis": "at 83° to its shortest bond (to Ta)", "isotope": "191Ir", "quadrupole_coupling_size_MHz": 21.6, "highest_NQR_line_MHz": 11.2}, "Sn1": {"Vzz_1e21_V_per_m2": -1.07, "asymmetry": 0.03}, "Sn2": {"Vzz_1e21_V_per_m2": -1.17, "asymmetry": 0.92}, "Sn3": {"Vzz_1e21_V_per_m2": 1.59, "asymmetry": 0.99}, "Sn4": {"Vzz_1e21_V_per_m2": -1.9, "asymmetry": 0.15}, "Sn5": {"Vzz_1e21_V_per_m2": 1.98, "asymmetry": 0.62}, "Sn6": {"Vzz_1e21_V_per_m2": -0.92, "asymmetry": 0.07}, "Sn7": {"Vzz_1e21_V_per_m2": 0.49, "asymmetry": 0.76}, "Sn8": {"Vzz_1e21_V_per_m2": -1.27, "asymmetry": 0.6}}}, "structure": {"cell": {"a": 7.437, "b": 4.284, "c": 14.217, "beta": 99.85}, "sites": [["Ta", "1a", 0, 0, 0], ["Ta", "1a", 0.243, 0, 0.7491], ["Ta", "1a", 0.4911, 0, 0.49], ["Ta", "1a", 0.7519, 0, 0.2496], ["Ta", "1b", 0.2416, 0.5, 0.2491], ["Ta", "1b", 0.4888, 0.5, 0.9974], ["Ta", "1b", 0.7439, 0.5, 0.7468], ["Ta", "1b", 0.9935, 0.5, 0.4897], ["Co", "1a", 0.0589, 0, 0.187], ["Co", "1a", 0.3045, 0, 0.9361], ["Co", "1a", 0.8079, 0, 0.4301], ["Co", "1b", 0.3045, 0.5, 0.4297], ["Ir", "1a", 0.5546, 0, 0.6819], ["Ir", "1b", 0.0558, 0.5, 0.6827], ["Ir", "1b", 0.558, 0.5, 0.1858], ["Ir", "1b", 0.8077, 0.5, 0.9363], ["Sn", "1a", 0.1207, 0, 0.3709], ["Sn", "1a", 0.3593, 0, 0.1206], ["Sn", "1a", 0.6079, 0, 0.8742], ["Sn", "1a", 0.8655, 0, 0.6114], ["Sn", "1b", 0.1293, 0.5, 0.8755], ["Sn", "1b", 0.3648, 0.5, 0.6117], ["Sn", "1b", 0.6214, 0.5, 0.3764], ["Sn", "1b", 0.8821, 0.5, 0.1273]], "relaxed_in": "r²SCAN", "starting_structure": "a calculated one from the Open Quantum Materials Database"}, "ground_state": {"method": "r²SCAN", "program": "dft", "energy_above_hull_meV_per_atom": 21, "magnetic_order": "none"}, "notes_on_the_results": {"notes": ["By Löwdin's projections in the DFT code, Ir1's d orbitals hold 8.01 electrons, and dxy + dx²−y² − (dxz + dyz)/2 − dz² is +0.03, with z along the axis of Vzz; Ir2's d orbitals hold 8.01 electrons, and dxy + dx²−y² − (dxz + dyz)/2 − dz² is +0.03, with z along the axis of Vzz; Ir4's d orbitals hold 8.01 electrons, and dxy + dx²−y² − (dxz + dyz)/2 − dz² is −0.01, with z along the axis of Vzz. These counts move charge from anions to cations, so they compare only between sites with like neighbours, and to about 0.03 electron. A positive imbalance makes Vzz more positive, but uneven p orbitals, which aren't counted, often outweigh it.", "The gradient at Ir1, Ir2, Ir3 and Ir4 is less sure than the known error says.", "Where the asymmetry is near 1, Vzz's sign and axis say little.", "The remaining notes are on the crystal's structure and ground state.", "The ground state's band edges weren't searched for again with spin–orbit coupling, so its gap with that may be too wide."]}, "run_times": {"this_property": ["r²SCAN single point with electric field gradients (24 atoms, 100 k-points): 3.2 min on 4 vCPUs (Intel Xeon).", "r²SCAN single point (24 atoms, 100 k-points): 58 s on 16 vCPUs (AMD EPYC).", "Together these used 28 vCPU-minutes."]}}